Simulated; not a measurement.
{"material": "amorphous Si₁O₁.₄₅N₀.₃₆ on 4H-SiC", "family": "amorphous insulators on GaN and silicon carbide", "design": {"channel": "4H-SiC", "host": "Si", "guest": null, "share": 0.3, "nitrogen": 0.2}, "what": "one cell of amorphous Si₁O₁.₄₅N₀.₃₆", "formula": "N16O62Si43", "method": "Quenched from the melt with the learned potential PET-MAD, which also gave the vibrations, and relaxed with its cell in r²SCAN (our DFT code). The gap with vibrations is from one snapshot, so its difference from the gap at rest is noisy. A gap is at Γ. It passes over one filled level for every 20 anions, and up to as many empty ones that are spread over fewer than ten atoms. The optical permittivity is from r²SCAN in VASP.", "check_against_measurements": {"summary": "Barriers for holes were compared with 18 photoemission values from three groups, mostly of simple oxides on GaN. A change of insulator within one group's values was 0.63 eV off, against 1.03 eV for predicting no change, but among the metal oxides alone it was hardly better than predicting no change. Barriers for electrons failed the same check (1.6 eV off, no better than no change), and oxynitrides, the interface's own dipole and the other properties are unchecked.", "properties": {"barrier for holes": {"bar": "missed, with an error in a change of 0.63 eV, where 0.5 was allowed and predicting no change gives 1.03", "least_change_taken_as_resolved": "0.65 eV"}}, "failed": {"barrier for electrons": "an error in a change of 1.63 eV, against a bar of 0.50 and 1.60 for predicting no change"}}, "known_limit": "Against 12 measured cases on GaN and SiC, ten of this method's conduction edges were within about 0.8 eV, as often high as low. MgO's was about 3 eV too low, and that of an oxide of Al and Ti 1.5 eV too high. So a change in the barrier for electrons between insulators was no better than predicting none.", "caveats": ["By our own rule, a cell is partly crystallised if its cations' strongest Bragg peak is over half a perfect crystal's. Glassy ones have 0.15 to 0.4 of it, and some lie between.", "The hybrid's gaps of these glasses can miss those of real films by about 2 eV either way. Silica's is 9.9 eV against a measured 8.9 (Afanas'ev and Stesmans, 2000), and MgO's barriers on GaN are 2.3 eV for holes and 0.1 for electrons, against a measured 1.2 and 2.8 (Supardan and colleagues, 2019)."], "quench_ps": 13.8, "partly_crystallised": false, "density_g_cm3": 2.363, "optical_permittivity_zz": 2.416, "gap_ev": {"r2scan": 3.879, "hse06": 4.814, "dielectric_dependent_pbe0": 7.065, "dielectric_dependent_pbe0_with_vibrations": 7.263}, "cations": {"Si": {"anions_around": 3.977, "median_bond_angstrom": 1.627}}, "largest_force_left_ev_angstrom": 0.04, "structure_from_learned_potential": {"lattice_angstrom": [[11.91, 0.0, 0.0], [0.0, 11.91, 0.0], [0.0, 0.0, 11.91]], "sites_fractional": [["O", 0.3085, 0.8229, 0.4632], ["O", 0.1714, 0.1003, 0.7258], ["O", 0.9185, 0.6353, 0.6735], ["Si", 0.3193, 0.5921, 0.6895], ["O", 0.3861, 0.1186, 0.7635], ["Si", 0.7174, 0.1836, 0.5129], ["Si", 0.824, 0.568, 0.9887], ["O", 0.5074, 0.3411, 0.6659], ["O", 0.0997, 0.6868, 0.2207], ["N", 0.4522, 0.3274, 0.895], ["Si", 0.4446, 0.8194, 0.4314], ["Si", 0.1985, 0.142, 0.0562], ["O", 0.5998, 0.175, 0.787], ["Si", 0.9552, 0.4451, 0.4371], ["O", 0.9189, 0.0207, 0.2803], ["O", 0.7083, 0.1034, 0.229], ["Si", 0.3985, 0.6824, 0.9815], ["O", 0.3228, 0.5072, 0.7938], ["Si", 0.8916, 0.9487, 0.8097], ["O", 0.4856, 0.9473, 0.4433], ["O", 0.7098, 0.3201, 0.5167], ["Si", 0.7902, 0.0442, 0.3231], ["Si", 0.3359, 0.2404, 0.4494], ["O", 0.529, 0.0151, 0.6441], ["Si", 0.0732, 0.9292, 0.9687], ["O", 0.8116, 0.2388, 0.8297], ["Si", 0.4997, 0.05, 0.7719], ["O", 0.6019, 0.3969, 0.0523], ["N", 0.4759, 0.7768, 0.2981], ["O", 0.5958, 0.1383, 0.4773], ["O", 0.7587, 0.1463, 0.6361], ["O", 0.9021, 0.7911, 0.2068], ["Si", 0.5443, 0.8407, 0.1903], ["N", 0.5441, 0.5524, 0.2183], ["O", 0.2814, 0.7397, 0.9438], ["O", 0.2862, 0.7181, 0.7327], ["O", 0.677, 0.0362, 0.0262], ["Si", 0.7839, 0.8372, 0.2529], ["O", 0.8916, 0.8183, 0.7727], ["O", 0.2015, 0.2418, 0.4726], ["N", 0.3803, 0.3495, 0.1212], ["O", 0.9313, 0.5033, 0.3181], ["Si", 0.2015, 0.7627, 0.8332], ["Si", 0.1179, 0.9767, 0.7268], ["Si", 0.8264, 0.5441, 0.6444], ["Si", 0.4636, 0.4278, 0.5677], ["O", 0.6565, 0.3877, 0.8154], ["Si", 0.4559, 0.6543, 0.2186], ["O", 0.2663, 0.2976, 0.7595], ["O", 0.172, 0.9014, 0.6273], ["O", 0.8365, 0.482, 0.5086], ["O", 0.133, 0.3288, 0.2872], ["Si", 0.0975, 0.3573, 0.1598], ["O", 0.1148, 0.0345, 0.0385], ["Si", 0.0384, 0.7979, 0.1749], ["Si", 0.2648, 0.1662, 0.7971], ["Si", 0.1484, 0.5932, 0.4949], ["N", 0.5258, 0.9635, 0.8711], ["N", 0.4428, 0.5604, 0.6255], ["O", 0.0933, 0.9315, 0.4342], ["O", 0.8788, 0.6423, 0.8913], ["O", 0.8306, 0.4373, 0.9436], ["O", 0.8052, 0.1378, 0.4226], ["Si", 0.6069, 0.7121, 0.9862], ["Si", 0.0978, 0.2477, 0.3874], ["O", 0.5059, 0.677, 0.895], ["O", 0.2401, 0.4016, 0.9542], ["O", 0.0842, 0.124, 0.34], ["N", 0.1783, 0.4809, 0.1481], ["O", 0.8464, 0.4359, 0.7236], ["O", 0.6807, 0.8209, 0.9486], ["Si", 0.5484, 0.3112, 0.7918], ["O", 0.9035, 0.5746, 0.1001], ["N", 0.7599, 0.0071, 0.8189], ["N", 0.2872, 0.1224, 0.1584], ["Si", 0.7898, 0.3737, 0.8324], ["Si", 0.6913, 0.4527, 0.5156], ["O", 0.3692, 0.3613, 0.503], ["O", 0.9821, 0.0025, 0.7211], ["Si", 0.6379, 0.5036, 0.1312], ["N", 0.6897, 0.5689, 0.6128], ["O", 0.0836, 0.6903, 0.8154], ["N", 0.5617, 0.4857, 0.4731], ["O", 0.1946, 0.5591, 0.3726], ["O", 0.3198, 0.6421, 0.2204], ["Si", 0.5563, 0.6118, 0.5569], ["Si", 0.177, 0.848, 0.5022], ["O", 0.5335, 0.9731, 0.1795], ["Si", 0.9496, 0.6986, 0.7918], ["Si", 0.8848, 0.4754, 0.1922], ["Si", 0.6553, 0.9547, 0.9167], ["Si", 0.3833, 0.2156, 0.188], ["O", 0.1202, 0.2553, 0.0758], ["O", 0.3887, 0.2357, 0.3252], ["N", 0.1505, 0.8987, 0.8465], ["Si", 0.4947, 0.3152, 0.0414], ["Si", 0.2945, 0.45, 0.0693], ["O", 0.0382, 0.5165, 0.5128], ["N", 0.5169, 0.1912, 0.1168], ["Si", 0.1952, 0.5911, 0.24], ["N", 0.4912, 0.7445, 0.0865], ["N", 0.6898, 0.602, 0.0273], ["O", 0.2487, 0.158, 0.929], ["O", 0.0616, 0.8129, 0.0415], ["O", 0.2263, 0.5569, 0.5978], ["Si", 0.4958, 0.0575, 0.52], ["Si", 0.0465, 0.9965, 0.3223], ["O", 0.7513, 0.4555, 0.1983], ["O", 0.3704, 0.5579, 0.0275], ["O", 0.9853, 0.3129, 0.4398], ["Si", 0.3215, 0.3831, 0.8494], ["O", 0.0927, 0.9095, 0.229], ["O", 0.9446, 0.9584, 0.9336], ["Si", 0.6085, 0.0819, 0.136], ["Si", 0.7398, 0.1391, 0.7691], ["O", 0.3828, 0.1324, 0.5183], ["O", 0.6786, 0.799, 0.1776], ["O", 0.118, 0.725, 0.5022], ["O", 0.9621, 0.3724, 0.1527], ["O", 0.5234, 0.7356, 0.5126], ["N", 0.7481, 0.9138, 0.3583]]}, "structure_after_r2scan": {"lattice_angstrom": [[11.879, 0.464, -0.081], [0.464, 11.774, -0.118], [-0.081, -0.118, 12.2]], "sites_fractional": [["O", 0.3175, 0.8361, 0.4678], ["O", 0.1513, 0.1009, 0.7433], ["O", 0.9181, 0.624, 0.6916], ["Si", 0.3098, 0.5904, 0.6815], ["O", 0.3725, 0.1102, 0.7481], ["Si", 0.7242, 0.1748, 0.525], ["Si", 0.8208, 0.5544, 0.9928], ["O", 0.5001, 0.344, 0.6642], ["O", 0.0969, 0.6942, 0.2205], ["N", 0.446, 0.325, 0.8887], ["Si", 0.4513, 0.8224, 0.4308], ["Si", 0.2084, 0.143, 0.0535], ["O", 0.5944, 0.1747, 0.7784], ["Si", 0.9491, 0.4627, 0.4347], ["O", 0.9227, 0.0285, 0.285], ["O", 0.7077, 0.1036, 0.2313], ["Si", 0.3959, 0.6837, 0.9873], ["O", 0.3178, 0.4969, 0.7751], ["Si", 0.8908, 0.9454, 0.8187], ["O", 0.5004, 0.9452, 0.4427], ["O", 0.7193, 0.312, 0.5449], ["Si", 0.7931, 0.0455, 0.3253], ["Si", 0.3464, 0.2431, 0.4379], ["O", 0.5341, 0.0089, 0.6442], ["Si", 0.075, 0.9385, 0.969], ["O", 0.8055, 0.2271, 0.8279], ["Si", 0.4952, 0.0494, 0.7667], ["O", 0.5948, 0.3887, 0.0425], ["N", 0.4761, 0.7776, 0.2984], ["O", 0.6033, 0.1356, 0.4883], ["O", 0.7644, 0.1228, 0.6412], ["O", 0.9033, 0.8046, 0.189], ["Si", 0.5436, 0.8378, 0.1944], ["N", 0.5453, 0.545, 0.2157], ["O", 0.2764, 0.7418, 0.9476], ["O", 0.2755, 0.715, 0.7362], ["O", 0.6819, 0.0189, 0.0333], ["Si", 0.7852, 0.8366, 0.2474], ["O", 0.8944, 0.81, 0.801], ["O", 0.212, 0.2431, 0.4604], ["N", 0.3758, 0.3477, 0.1109], ["O", 0.8934, 0.5133, 0.3235], ["Si", 0.1947, 0.7564, 0.8391], ["Si", 0.1082, 0.9751, 0.7299], ["Si", 0.8251, 0.539, 0.6602], ["Si", 0.4645, 0.429, 0.5618], ["O", 0.6496, 0.3875, 0.8138], ["Si", 0.4559, 0.6543, 0.2193], ["O", 0.2466, 0.2947, 0.7672], ["O", 0.1692, 0.9089, 0.6267], ["O", 0.8409, 0.4752, 0.5247], ["O", 0.1585, 0.3346, 0.2801], ["Si", 0.1095, 0.3646, 0.1593], ["O", 0.1233, 0.0407, 0.0358], ["Si", 0.0405, 0.8098, 0.1699], ["Si", 0.2549, 0.1616, 0.8001], ["Si", 0.1454, 0.6072, 0.4835], ["N", 0.5239, 0.9745, 0.8725], ["N", 0.4346, 0.5659, 0.6166], ["O", 0.108, 0.9577, 0.4315], ["O", 0.8802, 0.6249, 0.9018], ["O", 0.8281, 0.4217, 0.9463], ["O", 0.8066, 0.1369, 0.4272], ["Si", 0.6016, 0.7079, 0.9875], ["Si", 0.111, 0.2591, 0.3733], ["O", 0.4993, 0.6773, 0.8998], ["O", 0.2347, 0.4215, 0.9464], ["O", 0.0864, 0.1398, 0.3192], ["N", 0.1783, 0.4902, 0.1445], ["O", 0.8434, 0.4269, 0.734], ["O", 0.6731, 0.8115, 0.9496], ["Si", 0.5429, 0.3151, 0.7878], ["O", 0.8943, 0.5655, 0.1057], ["N", 0.7533, 0.9986, 0.8244], ["N", 0.2952, 0.1217, 0.1562], ["Si", 0.7842, 0.3648, 0.8346], ["Si", 0.6977, 0.4459, 0.5325], ["O", 0.3759, 0.3655, 0.4908], ["O", 0.9697, 0.9911, 0.7219], ["Si", 0.6336, 0.4914, 0.1235], ["N", 0.6875, 0.5669, 0.6251], ["O", 0.0859, 0.6766, 0.8317], ["N", 0.5695, 0.4818, 0.4812], ["O", 0.1981, 0.5621, 0.3678], ["O", 0.3197, 0.6469, 0.2224], ["Si", 0.5545, 0.6102, 0.563], ["Si", 0.1838, 0.8638, 0.5008], ["O", 0.5384, 0.9722, 0.1837], ["Si", 0.9506, 0.6838, 0.8105], ["Si", 0.8761, 0.4699, 0.1966], ["Si", 0.6527, 0.9499, 0.9193], ["Si", 0.3865, 0.215, 0.1816], ["O", 0.1312, 0.2668, 0.0677], ["O", 0.399, 0.2354, 0.3167], ["N", 0.142, 0.8955, 0.8456], ["Si", 0.4912, 0.3087, 0.0336], ["Si", 0.2916, 0.4569, 0.0623], ["O", 0.026, 0.5515, 0.4915], ["N", 0.5188, 0.1868, 0.1103], ["Si", 0.198, 0.5965, 0.2393], ["N", 0.4879, 0.7447, 0.0905], ["N", 0.6832, 0.591, 0.0257], ["O", 0.2606, 0.1509, 0.9297], ["O", 0.0654, 0.8235, 0.0409], ["O", 0.2155, 0.5632, 0.5897], ["Si", 0.5066, 0.0547, 0.5219], ["Si", 0.0541, 0.0106, 0.318], ["O", 0.7505, 0.4333, 0.1813], ["O", 0.3711, 0.5595, 0.0294], ["O", 0.0004, 0.3327, 0.4275], ["Si", 0.3114, 0.3826, 0.844], ["O", 0.098, 0.9148, 0.2286], ["O", 0.9461, 0.9793, 0.9351], ["Si", 0.6126, 0.0752, 0.1379], ["Si", 0.7345, 0.129, 0.7693], ["O", 0.3928, 0.1363, 0.5116], ["O", 0.6795, 0.7871, 0.1841], ["O", 0.1259, 0.7439, 0.4873], ["O", 0.9736, 0.372, 0.1735], ["O", 0.5287, 0.7341, 0.5116], ["N", 0.756, 0.915, 0.3534]]}, "run_times": ["r²SCAN and HSE06 on the channel's crystal in our DFT code (8 atoms): 8 s on 16 vCPUs (Intel Xeon).", "melt, quench and vibrations of the glass with PET-MAD, 6 runs (121 atoms): 1,526 to 1,768 s each on 4 vCPUs (Intel Xeon).", "r²SCAN relaxation of the glass in our DFT code, 6 runs (121 atoms): 119 to 493 s each on 16 vCPUs (AMD EPYC, Intel Xeon).", "levels of the glass in our DFT code, once with HSE06 and twice with dielectric-dependent PBE0, 6 runs (121 atoms): 172 to 542 s each on 16 vCPUs (AMD EPYC, Intel Xeon).", "melt and quench of the insulator on the channel with PET-MAD, 10 runs (289 atoms): 867 to 2,066 s each on 16 vCPUs (AMD EPYC, Intel Xeon).", "r²SCAN relaxation of the stack in our DFT code, 10 runs (385 atoms): 132 to 628 s each on 16 vCPUs (AMD EPYC, Intel Xeon)."]}